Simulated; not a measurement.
{"formula": "Ca2Mg5Si8O22(OH)2", "space_group": "C2/m", "property": "relaxed structure and ground state", "method": {"name": "r²SCAN+rVV10", "program": "dft", "in_general": "The crystal is relaxed with density functional theory in a plane-wave PAW code, using r²SCAN+rVV10, with spin. That is r²SCAN, a meta-GGA functional, with the nonlocal rVV10 term for dispersion forces. DFT starts from a learned potential's guess (PET-MAD or PET-OMat) where that lies near the starting structure, and from the starting structure too where the guess goes far. A few collinear magnetic orders are tried wherever a moment survives, and the relaxation keeps the starting symmetry unless such an order lowers it. All this is at 0 K, for perfectly ordered crystals, without zero-point energy, spin–orbit coupling or a Hubbard U."}, "values": {"volume_Å3_per_atom": 10.91, "density_g_per_cm3": 3.01, "formation_energy_eV_per_atom": -3.039, "cohesive_energy_eV_per_atom": 6.09, "band_gap_eV": 5.74, "least_direct_gap_eV": 5.74, "magnetic_order": "none"}, "structure": {"cell": {"a": 9.783, "b": 17.98, "c": 5.265, "beta": 104.88}, "sites": [["Ca", "4g", 0, 0.2775, 0], ["Mg", "2c", 0, 0, 0.5], ["Mg", "4g", 0, 0.0875, 0], ["Mg", "4h", 0, 0.1757, 0.5], ["H", "4i", 0.2132, 0, 0.2678], ["Si", "8j", 0.2111, 0.3283, 0.6947], ["Si", "8j", 0.2181, 0.4158, 0.2019], ["O", "4i", 0.1116, 0, 0.2165], ["O", "4i", 0.3404, 0, 0.7894], ["O", "8j", 0.1123, 0.0857, 0.718], ["O", "8j", 0.1182, 0.171, 0.2245], ["O", "8j", 0.1353, 0.2508, 0.7097], ["O", "8j", 0.1515, 0.3642, 0.3965], ["O", "8j", 0.1544, 0.382, 0.9068]], "relaxed_in": "r²SCAN+rVV10", "starting_structure": "a measured one from the Crystallography Open Database", "before_relaxation": {"space_group": "C2/m", "cell": {"a": 9.836, "b": 18.045, "c": 5.275, "beta": 104.75}, "sites": [["Ca", "4g", 0, 0.278, 0], ["Mg", "2c", 0, 0, 0.5], ["Mg", "4g", 0, 0.0878, 0], ["Mg", "4h", 0, 0.1765, 0.5], ["H", "4i", 0.196, 0, 0.264], ["Si", "8j", 0.2116, 0.3289, 0.6953], ["Si", "8j", 0.2194, 0.4161, 0.2028], ["O", "4i", 0.1085, 0, 0.2155], ["O", "4i", 0.3377, 0, 0.7928], ["O", "8j", 0.1119, 0.0857, 0.718], ["O", "8j", 0.1187, 0.1709, 0.2244], ["O", "8j", 0.1351, 0.2519, 0.7069], ["O", "8j", 0.1534, 0.3656, 0.3995], ["O", "8j", 0.156, 0.3812, 0.9109]]}}, "measured": ["Measured at an unlisted temperature: a = 9.836 Å, b = 18.045 Å, c = 5.275 Å and β = 104.75° (Merli et al., American Mineralogist 85, 532, 2000; COD 9002334). The relaxed volume is 1.1% smaller. In the measured cell, the relaxed fractional coordinates put every atom but H within 0.04 Å of its measured place, and every H within 0.17 Å. A measured place of H is often rough, above all where it was found with X-rays, which hardly see H and put it too near the atom that it is bonded to."], "notes_on_the_results": {"notes": ["Relaxed Ca₂Mg₅Si₈O₂₂(OH)₂: space group C2/m, 41 atoms in the primitive cell, 10.91 Å³ per atom, 3.01 g/cm³", "Neighbours: Ca has 8 O at 2.31 to 2.72 Å. Mg1, Mg2 and Mg3 have 6 O at 2.01 to 2.12 Å [MgO₆ octahedron, angles 80 to 97°]. H has 1 O at 0.96 Å, and faces 1 O at 2.71 Å (O–H···O 117°). Si1 and Si2 have 4 O at 1.59 to 1.68 Å [SiO₄ tetrahedron, angles 103 to 117°]. O1 has 1 H at 0.96 Å and 3 Mg (1 at 2.06 and 2 at 2.08 Å). O2 has 2 Si at 1.62 Å (138° apart). O3 has 1 Si at 1.60 Å and 3 Mg (2 at 2.06 and 1 at 2.12 Å). O4 has 1 Si at 1.61 Å, 2 Mg at 2.07 and 2.08 Å and 1 Ca at 2.39 Å. O5 has 1 Si at 1.59 Å, 1 Mg at 2.01 Å and 1 Ca at 2.31 Å. O6 and O7 have 2 Si at 1.63 to 1.68 Å (136 to 137° apart) and 1 Ca at 2.54 to 2.72 Å. The shortest Si–Si distance is 3.03 Å, Ca–Si 3.06 Å, Mg–Mg 3.07 Å, Mg–Si 3.18 Å and Ca–Mg 3.21 Å.", "Formation energy: −3.039 eV per atom, from fcc Ca (space group Fm-3m), hcp Mg (space group P6_3/mmc), H₂ molecules, Si (space group Fd-3m) and O₂ molecules.", "Magnetism: no moments survive from a start with parallel spins.", "Band gap (r²SCAN+rVV10): 5.74 eV, direct, at Γ. The valence bands are as high at the zone-boundary point k = (0, 1, 0), to within 0.01 eV. Here k is in the reciprocal axes of the conventional cell."]}, "run_times": {"this_calculation": ["The learned potential PET-MAD, first guess at the structure, which DFT may not use (41 atoms): 13 s on 4 vCPUs (AMD EPYC).", "r²SCAN+rVV10 single point, 2 runs (41 atoms): 14 s (105 k-points) and 16 s (24 k-points, spin-polarised) on 16 vCPUs.", "r²SCAN+rVV10 relaxation (41 atoms, 24 k-points, 6 steps): 23 s on 16 vCPUs (Intel Xeon).", "r²SCAN+rVV10 single point with band energies, 2 runs (41 atoms, 24 k-points): 8 s (bands at 19 k-points) and 17 s (bands at 81 k-points) on 16 vCPUs (AMD EPYC).", "Together these used 22 vCPU-minutes."]}}